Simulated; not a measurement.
{"formula": "InGeTe3", "space_group": "P-31m", "property": "point defect", "of": {"defect": "Br on Te's site"}, "method": {"name": "DD-RSH-CAM supercell at one k-point, with the atoms held where r²SCAN+rVV10 left them after a search in PBEsol, and corrected for its size", "program": "VASP 6.6.1, with our DFT code for the band gap and the permittivities, and pydefect 0.10.1 for the correction", "known_error": "Seventeen donors' levels were 0.19 eV from measured ones on average, but the six deeper than 0.1 eV were 0.4 off and the worst 1.7."}, "notes": ["Charges from +1 to −1 were calculated, in a supercell of 50 atoms whose images lie 10.2 Å apart. There, at one mean-value k-point, away from Γ, VASP relaxed twelve defect structures with PBEsol, and then, with r²SCAN+rVV10, the best at each charge that the defect held. A relaxation stops, often at its first step in the second functional, once it is predicted to gain under 4 meV more in the first or 8 meV in the second, and that gain is counted. One that runs out of steps may have up to 50 meV left. The size correction (after Kumagai and Oba) uses a static permittivity of 10 to 22 by axis.", "Only the nearest neighbours are listed, so longer bonds may be left out.", "The remaining notes are on the crystal's structure and ground state.", "Without spin–orbit coupling, a narrow gap in r²SCAN+rVV10 of a compound of Sb, Te, Hg or Tl can be too wide as well as too narrow.", "With spin–orbit coupling a gap in r²SCAN+rVV10 is usually too narrow, so it needn't be nearer the real one than the gap without."], "caution": "Some of these results are doubtful; see the notes after them.", "structure": {"cell": {"a": 7.145, "c": 7.215}, "sites": [["In", "2c", "1/3", "2/3", 0], ["Ge", "2e", 0, 0, 0.1667], ["Te", "6k", 0.3468, 0, 0.2639]], "relaxed_in": "r²SCAN+rVV10", "starting_structure": "a calculated one, made by putting other elements into a structure from the Materials Project or the Crystallography Open Database and relaxing it with the learned potential PET-OMat"}, "values": {"host_band_gap_eV": 1.12, "stable_charges": [1, -1], "further_charges_may_be_stable": true, "transition_levels": [{"charges": "+1/-1", "above_valence_band_eV": 1.03, "below_conduction_band_eV": 0.09}]}, "ground_state": {"method": "r²SCAN+rVV10", "program": "our DFT code", "energy_above_hull_meV_per_atom": 0, "magnetic_order": "none"}, "notes_on_the_results": {"notes": ["VASP then ran DD-RSH-CAM on three of the defect's structures and on the perfect cell, with the atoms held. Those are the states that were stable in r²SCAN or might become so, and the hybrid hasn't tested any other charge. The valence-band top is the perfect cell's highest level, moved by r²SCAN's step from its k-point to the true top, and the gap of 1.1 eV is DD-RSH-CAM's by our DFT code. These values leave out spin–orbit coupling, which narrows the ground state's gap by 0.24 eV. DD-RSH-CAM's share of exact exchange falls from 100% at short range to 8% at long range, which is the inverse of the crystal's electronic permittivity, and is half way between at 0.4 Å.", "As the Fermi level rises through the gap, the defect's charge goes from +1 to −1. (+1/−1) lies 1.03 eV above the valence-band top and 0.09 eV below the conduction-band bottom. It takes more than one electron at once, but there the charge 0 lies 0.08 eV higher by a hydrogen-like estimate, so near that a negative U isn't shown.", "Counting from the valence-band top, the study from r²SCAN+rVV10's energies, in HSE06's gap of 1.1 eV, has (+1/−1) at 0.94 eV. That puts (+1/−1) 0.11 eV below HSE06's conduction-band bottom.", "At a charge of +1, it has 1 Ge at 2.42 Å, where Te had 1 Ge at 2.58 Å and 2 In at 3.01 Å (of which 2 In are now 3.39 Å away), and lies 0.3 Å off the site. At a charge of −1, it has 2 In at 2.84 to 2.89 Å and 1 Ge at 2.96 Å, where Te had 1 Ge at 2.58 Å and 2 In at 3.01 Å, and lies 0.6 Å off the site, and 2 Ge atoms have moved 0.8 to 0.9 Å off their sites.", "The level (+1/−1) lies so near the conduction-band bottom that the charge −1 may not be stable."]}, "run_times": {"this_property": ["Our DFT code, r²SCAN DFPT permittivity and Born charges with their ground state (10 atoms, 81 k-points, further k-points of its own for the field's response): 45 s on 16 vCPUs (AMD EPYC).", "Our DFT code, RPA@r²SCAN dielectric matrix at one q-point with its ground state (10 atoms, 3 k-points, 1,331 empty bands, 150 eV screening cutoff): 37 s on 16 vCPUs (AMD EPYC).", "Our DFT code, DD-RSH-CAM single point (10 atoms, 4×4×4 k-mesh): 73 s on 16 vCPUs (AMD EPYC).", "Our DFT code, DD-RSH-CAM's screened stand-in single point with band energies (10 atoms, 4×4×4 k-mesh, bands at 6 k-points): 3.0 min on 16 vCPUs (AMD EPYC).", "Our DFT code, r²SCAN single point, 2 runs (10 atoms): 10 s (4×4×4 k-mesh) and 15 s (150 k-points) on 4 vCPUs (AMD EPYC).", "Our DFT code, r²SCAN single point with band energies (10 atoms, 81 k-points, bands at 65 k-points): 20 s on 16 vCPUs (Intel Xeon).", "Our DFT code, r²SCAN single point with band energies, 4 runs (10 atoms): from 11 s (4×4×4 k-mesh, bands at 4 k-points) to 24 s (81 k-points, bands at 54 k-points) on 4 vCPUs (AMD EPYC), summing to 68 s.", "Our DFT code, HSE06 single point with band energies (10 atoms, 4×4×4 k-mesh, bands at 5 k-points): 2.1 min on 16 vCPUs (AMD EPYC).", "Our DFT code, r²SCAN DFPT Γ-point phonons, permittivity and Born charges with their ground state (10 atoms, 81 k-points, further k-points of its own for the field's response): 75 s on 16 vCPUs (AMD EPYC).", "pydefect, finite-size charge corrections, 13 runs: 2 to 3 s each on 4 vCPUs, summing to 27 s.", "Its runs, timed or not, include those on the perfect crystal, and the semilocal search for the defect's structures."]}}